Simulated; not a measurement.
{"formula": "BaCa3Se4", "space_group": "P6_3/mmc", "property": "phonon spectrum", "method": {"name": "harmonic phonons by finite displacements in r²SCAN+rVV10", "program": "The DFT code for the forces and phonopy 4.13 for the interpolation, with our own scripts for the force constants and sums", "known_error": "In our tests of r²SCAN on insulators without moments, the highest optical frequency at Γ, without any longitudinal shift, was typically 1.3% from the measured one (91 crystals) and the entropy at 298 K 1.2% (62), with nine in ten within about 6 and 4%, but one soft polar mode was 30% too low."}, "notes": ["The force constants are from frozen waves at 4 distinct wavevectors, on a superlattice that is at least 8 Å across.", "The LO–TO splitting is from Born charges and ε∞ found by perturbation theory with r²SCAN.", "The optical frequencies at Γ are without the shift of the longitudinal modes.", "On a superlattice under 10 Å across the displacements may be off by 5% or more, since it has few of the long waves on which they rest.", "The sums over the modes are given whether or not the crystal survives to each temperature, and leave out anharmonicity and thermal expansion.", "An instability between the calculated wavevectors could be missed, as could a weak one to a uniform strain.", "The Debye temperature is that of a Debye spectrum with the same mean frequency, and can lie far from the usual one, which rests on the sound waves.", "The dispersion's lines are in the reciprocal axes of the conventional cell, and run from Γ up to the wave that doubles the primitive cell. A point with * is interpolated, which is least sure for the lowest branches, and can make a real mode imaginary. At ζ = 0 the longitudinal modes have their shift for that direction. On a superlattice under 10 Å across, a low mode with * can be off by half or more, as one was in our test of HfVGe.", "The remaining notes are on the crystal's structure and ground state.", "The gap in r²SCAN+rVV10 is typically 20 to 30% too narrow, by our tests."], "structure": {"cell": {"a": 4.267, "c": 28.421}, "sites": [["Ba", "2c", "1/3", "2/3", 0.25], ["Ca", "2a", 0, 0, 0], ["Ca", "4f", "1/3", "2/3", 0.6181], ["Se", "4e", 0, 0, 0.1768], ["Se", "4f", "1/3", "2/3", 0.0591]], "relaxed_in": "r²SCAN+rVV10", "starting_structure": "a calculated one from the Alexandria database"}, "values": {"has_imaginary_modes": false, "highest_frequency_cm-1": 257, "optical_frequencies_at_gamma_cm-1": [34, 34, 36, 36, 49, 59, 65, 65, 71, 71, 93, 93, 94, 100, 100, 111, 118, 118, 118, 118, 127, 127, 136, 149, 154, 160, 161, 161, 162, 162, 171, 171, 172, 172, 175, 175, 176, 176, 186, 210, 253, 253, 256, 256, 256], "highest_longitudinal_frequency_at_gamma_cm-1": 257, "frequencies_at_zone_boundary_cm-1": {"A": [18, 18, 18, 18, 27, 27, 52, 52, 52, 52, 79, 79, 83, 83, 83, 83, 109, 109, 109, 109, 125, 125, 125, 125, 125, 125, 156, 156, 161, 161, 161, 161, 171, 171, 171, 171, 175, 175, 175, 175, 185, 185, 253, 253, 256, 256, 256, 256], "M": [63, 64, 69, 72, 89, 91, 94, 96, 99, 102, 106, 108, 111, 118, 119, 119, 123, 123, 125, 126, 130, 130, 131, 133, 139, 139, 150, 153, 154, 157, 158, 158, 163, 164, 170, 171, 177, 178, 179, 179, 184, 186, 190, 191, 210, 214, 239, 241], "L": [63, 63, 70, 70, 92, 92, 92, 92, 102, 102, 105, 105, 114, 114, 119, 119, 124, 124, 125, 125, 130, 130, 132, 132, 139, 139, 151, 151, 157, 157, 158, 158, 163, 163, 171, 171, 177, 177, 179, 179, 185, 185, 190, 190, 212, 212, 240, 240]}, "dispersion_cm-1": {"(ζ, 0, 0)": {"ζ = 0": [0, 0, 0, 34, 34, 36, 36, 49, 59, 65, 65, 71, 71, 93, 93, 94, 100, 100, 111, 118, 118, 118, 120, 127, 127, 136, 149, 154, 160, 161, 161, 162, 162, 171, 171, 172, 172, 175, 175, 176, 186, 210, 249, 253, 253, 256, 256, 256], "ζ = 1/4*": [52, 54, 57, 60, 66, 73, 74, 78, 79, 86, 91, 97, 98, 99, 104, 111, 114, 117, 118, 119, 119, 126, 127, 137, 140, 140, 147, 148, 153, 154, 155, 156, 170, 171, 175, 175, 179, 182, 182, 182, 199, 202, 208, 214, 221, 224, 243, 247], "ζ = 1/2": [63, 64, 69, 72, 89, 91, 94, 96, 99, 102, 106, 108, 111, 118, 119, 119, 123, 123, 125, 126, 130, 130, 131, 133, 139, 139, 150, 153, 154, 157, 158, 158, 163, 164, 170, 171, 177, 178, 179, 179, 184, 186, 190, 191, 210, 214, 239, 241]}, "(ζ, ζ, 0)": {"ζ = 0": [0, 0, 0, 34, 34, 36, 36, 49, 59, 65, 65, 71, 71, 93, 93, 94, 100, 100, 111, 118, 118, 118, 120, 127, 127, 136, 149, 154, 160, 161, 161, 162, 162, 171, 171, 172, 172, 175, 175, 176, 186, 210, 249, 253, 253, 256, 256, 256], "ζ = 1/3*": [70, 70, 83, 83, 95, 95, 109, 109, 109, 112, 112, 112, 114, 114, 118, 118, 122, 126, 129, 129, 131, 131, 136, 137, 137, 137, 140, 140, 150, 150, 158, 160, 166, 166, 169, 169, 187, 187, 187, 187, 187, 190, 201, 203, 205, 205, 205, 205], "ζ = 1/2": [63, 64, 69, 72, 89, 91, 94, 96, 99, 102, 106, 108, 111, 118, 119, 119, 123, 123, 125, 126, 130, 130, 131, 133, 139, 139, 150, 153, 154, 157, 158, 158, 163, 164, 170, 171, 177, 178, 179, 179, 184, 186, 190, 191, 210, 214, 239, 241]}, "(0, 0, ζ)": {"ζ = 0": [0, 0, 0, 34, 34, 36, 36, 49, 59, 65, 65, 71, 71, 93, 93, 96, 100, 100, 111, 118, 118, 118, 118, 127, 127, 136, 149, 160, 161, 161, 162, 162, 171, 171, 172, 172, 175, 175, 176, 176, 184, 186, 253, 253, 256, 256, 256, 257], "ζ = 1/4*": [9, 9, 14, 26, 26, 40, 43, 43, 59, 59, 68, 76, 76, 89, 89, 90, 104, 104, 114, 114, 116, 122, 122, 126, 126, 132, 152, 159, 161, 161, 162, 162, 171, 171, 171, 171, 175, 175, 176, 176, 185, 186, 253, 253, 256, 256, 256, 257], "ζ = 1/2": [18, 18, 18, 18, 27, 27, 52, 52, 52, 52, 79, 79, 83, 83, 83, 83, 109, 109, 109, 109, 125, 125, 125, 125, 125, 125, 156, 156, 161, 161, 161, 161, 171, 171, 171, 171, 175, 175, 175, 175, 185, 185, 253, 253, 256, 256, 256, 256]}}, "density_of_states": {"bin_width_cm-1": 20, "percent_of_modes": [0, 1, 3, 9, 10, 15, 16, 13, 13, 10, 5, 3, 2]}, "mean_frequency_cm-1": 140, "mean_frequency_by_element_cm-1": {"Ba": 96, "Ca": 173, "Se": 125}, "debye_temperature_of_the_mean_frequency_K": 268, "widest_gap_cm-1": 0, "zero_point_energy_meV_per_atom": 26.0, "vibrational_free_energy_meV_per_atom": {"50 K": 25, "100 K": 21, "200 K": -1, "298 K": -34, "600 K": -179, "1000 K": -432}, "vibrational_entropy_J_per_K_mol_atoms": {"50 K": 4.0, "100 K": 13.3, "200 K": 27.7, "298 K": 37.0, "600 K": 54.1, "1000 K": 66.7}, "isochoric_heat_capacity_J_per_K_mol_atoms": {"50 K": 8.7, "100 K": 17.8, "200 K": 22.8, "298 K": 23.9, "600 K": 24.7, "1000 K": 24.8}, "isochoric_specific_heat_at_298_K_J_per_g_K": 0.334, "mean_on_site_force_constant_N_per_m": {"Ba": 85, "Ca": 75, "Se": 79}, "rms_displacement_along_one_axis_at_298_K_Å": {"Ba": 0.095, "Ca": 0.097, "Se": 0.093}, "rms_displacement_along_one_axis_at_0_K_Å": {"Ba": 0.038, "Ca": 0.052, "Se": 0.044}, "rms_displacement_by_axis_at_298_K_Å": {"Ba": {"c": 0.099, "perpendicular to c": 0.092}, "Ca": {"c": 0.096, "perpendicular to c": 0.097}, "Se": {"c": 0.092, "perpendicular to c": 0.094}}}, "ground_state": {"method": "r²SCAN+rVV10", "program": "dft", "energy_above_hull_meV_per_atom": 37, "magnetic_order": "none"}, "notes_on_the_results": {"notes": ["The zone's boundary is listed only where a wave doubles the cell. The softest mode there has 55% of its kinetic energy on Se, 25% on Ba and 21% on Ca, and moves the atoms mostly perpendicular to c.", "The spectrum has no gap wider than 6 cm⁻¹."]}, "run_times": {"this_property": ["r²SCAN+rVV10 single point (16 atoms, 128 k-points): 39 s on 4 vCPUs (AMD EPYC).", "r²SCAN+rVV10 single point, 31 runs: from 22 s (16 atoms, 128 k-points) to 65 s (32 atoms, 64 k-points) on 16 vCPUs, summing to 23 min.", "r²SCAN DFPT permittivity and Born charges with their ground state (16 atoms, 27 k-points, further k-points of its own for the field's response): 34 s on 16 vCPUs (AMD EPYC).", "phonopy, phonon spectrum and thermal properties from given force constants (16 atoms): 3 s on 4 vCPUs (AMD EPYC).", "phonopy, phonon density of states from given force constants (16 atoms): 2 s on 4 vCPUs (AMD EPYC).", "phonopy, phonon dispersion from given force constants (16 atoms): 2 s on 4 vCPUs (AMD EPYC).", "Together these used 6.4 vCPU-hours."]}}